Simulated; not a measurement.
{"material": "amorphous SiO₂/largely crystalline HfO₂ with an oxide layer of 50% Dy and 50% Sn", "family": "dipole layers between amorphous silica and largely crystalline hafnia", "design": {"dopant": "Sn", "codopant": "Dy", "share": 50}, "added_cations_1e14_per_cm2": {"Dy": 3.63, "Sn": 3.63}, "method": "Learned potentials made this structure. NEP89 quenched the two films, and PET-MAD relaxed them, and then, with every mass set to 25 u, melted the middle of the stack at 5000 K, held it at 3200 K for 4.5 ps, cooled it to 1400 K in 9 ps and then to 100 K, and relaxed it. r²SCAN in our DFT code at 500 eV (PAW, Γ point, dipole correction) then relaxed it for up to 12 steps, towards 0.12 eV/Å. Atoms tagged 0 stayed where the potentials put them, and those tagged 2 moved as one body. The undoped stacks' and crystalline oxides' values were calculated beforehand in our DFT code, with the same PAW files. A threshold shift is the vacuum step of a blank, which is the same stack with a layer of HfO₂, less this stack's. The learned potential is poor for open 4f shells, so it melted Y in place of Dy, and only the DFT relaxation tells the two apart. There Dy is trivalent, with its 4f electrons held in the core, so their levels are left out of the gap.", "check_against_measurements": "This method missed its check: for six elements, differences between mean shifts were 0.32 V off, where 0.25 was allowed and predicting no change gives 0.44. That supports a large change's direction, and not its size. The other quantities are unchecked. Measured with Dy alone, in other stacks: about −0.25 V from a 1 nm cap, of which an unknown share reached the interface (Van Elshocht et al., Journal of Vacuum Science and Technology B 27, 209, 2009). No measured shift was compared for Sn.", "limits": "There is no silicon channel, gate metal or fixed charge, and the layer was put at the interface by hand. The potentials have no explicit long-range electrostatics. PET-MAD's energies favour large dipoles more than r²SCAN's do, so it probably exaggerates differences between layers. The slab's free faces can set its gap. The melt's height is fixed by an assumed volume for each oxide, which the added thickness mostly repeats.", "note": "This is one small glass. Its step scatters from glass to glass by 0.6 to 1.2 V, depending on the layer, so only the mean of many is a prediction. A state's shares are as our DFT code divides it among the atoms, and another division would give other shares.", "caution": "Some of these results are doubtful; see the notes after them.", "zero_of_the_shifts": "The blank only adds HfO₂ to HfO₂, which should shift nothing, yet its vacuum step lies 0.26 ± 0.05 V from that of the stack with no layer, for an unknown cause. So the zero of these shifts is unsure by about that much, and those from the blank were mostly more negative than the measured ones. This layer's mean shift is negative from the blank and positive from the stack with no layer, so the calculation doesn't show which way it moves a threshold.", "threshold_shift_of_all_cells_V": {"mean": -0.231, "standard_error": 0.069, "cells": 121, "mean_from_the_stack_with_no_layer": 0.03}, "r2SCAN": {"vacuum_step_hafnia_less_silica_eV": -0.965, "slab_gap_eV": 3.201, "highest_filled_state_shares": {"Si": 0.0, "O": 0.94, "Hf": 0.05, "Dy": 0.0, "Sn": 0.01}, "lowest_empty_state_shares": {"Si": 0.04, "O": 0.59, "Hf": 0.02, "Dy": 0.02, "Sn": 0.33}, "threshold_shift_V": -1.056, "largest_force_left_eV_per_angstrom": 0.074, "dopants": {"Dy": {"effective_coordination_number": 5.09, "oxygen_bond_angstrom": 2.249, "share_of_its_oxygens_on_Si": 0.35, "share_of_its_oxygens_on_Hf": 0.53}, "Sn": {"effective_coordination_number": 4.86, "oxygen_bond_angstrom": 2.026, "share_of_its_oxygens_on_Si": 0.26, "share_of_its_oxygens_on_Hf": 0.53}}, "Si_O_Si_bridges": 43, "oxygens_on_one_Si": 10, "O_O_bonds": 0}, "structure_from_the_learned_potentials": {"cell_angstrom": [10.5, 10.5, 29.0], "elements": "Si O O Si O O Si O O O O O O O O O O O Si Si O Si O O O O Si Si O O Si O O Si Si O Si O Si Si O O O O Si Si O O O O O O O Si Si O O O Si Si Si O O Si O O O Si O O O Si O Hf Hf O Hf O O O Hf O O Hf O O O O O O Hf Hf Hf O O O O Hf O Hf Hf O O Hf Hf O O Hf O Hf Hf O Hf O Hf O Hf O O O O O Hf O O Hf O O O Hf O O O O O O O O O O O Hf O Hf Dy O O Sn Sn O Sn O Dy O O Sn O O O O Dy O O O O Dy", "tags": "1101100101110010011011110110010001000101000001111001001000110110100010101112221221122122211212112222111212211222211211112211221211212112212211121111111111111111111111", "positions_angstrom": [[9.712, 1.34, 14.664], [3.38, 6.88, 9.598], [6.627, 9.704, 5.334], [9.895, 1.598, 11.885], [9.302, 5.748, 11.447], [6.718, 4.893, 7.528], [4.509, 2.993, 8.241], [5.889, 2.904, 9.068], [7.6, 8.615, 7.626], [6.394, 1.257, 11.722], [6.929, 6.082, 12.398], [6.938, 9.686, 10.175], [5.556, 5.339, 5.191], [1.045, 4.351, 5.852], [8.736, 1.362, 15.966], [8.348, 3.036, 8.191], [1.243, 9.675, 5.465], [7.389, 4.609, 10.177], [0.318, 5.977, 10.885], [0.204, 8.68, 6.241], [4.026, 9.561, 9.689], [7.34, 10.473, 11.54], [6.918, 7.879, 17.946], [0.143, 6.8, 9.496], [4.457, 6.346, 7.31], [0.88, 0.981, 12.24], [3.15, 8.325, 10.34], [7.862, 9.688, 6.411], [9.864, 2.401, 6.154], [1.084, 4.625, 10.426], [4.021, 10.445, 8.351], [7.293, 3.114, 5.743], [2.915, 6.08, 5.218], [0.913, 3.146, 9.822], [3.371, 5.82, 8.373], [4.822, 3.277, 6.662], [7.117, 3.914, 8.772], [10.084, 2.568, 10.598], [1.555, 5.878, 6.107], [7.763, 5.945, 11.007], [3.652, 4.265, 8.79], [3.831, 10.454, 5.23], [1.917, 5.953, 7.688], [3.85, 1.557, 8.44], [6.113, 4.17, 6.189], [2.312, 1.63, 11.867], [7.458, 7.149, 9.95], [1.943, 0.387, 20.178], [9.524, 10.291, 14.105], [1.891, 1.73, 6.083], [5.171, 9.845, 7.369], [2.148, 2.24, 10.38], [8.015, 0.734, 6.899], [0.844, 2.901, 6.588], [8.229, 9.302, 14.229], [9.223, 9.119, 5.733], [2.683, 10.059, 7.515], [0.941, 3.118, 8.201], [0.268, 8.399, 9.347], [7.811, 8.601, 9.297], [2.395, 0.167, 6.028], [3.628, 8.149, 11.847], [7.251, 9.486, 12.908], [8.362, 2.306, 6.72], [1.588, 8.857, 10.166], [4.749, 7.971, 5.311], [0.517, 7.113, 5.85], [4.431, 6.442, 5.696], [9.318, 8.964, 9.802], [0.293, 8.938, 7.848], [8.868, 0.456, 11.444], [5.069, 9.499, 5.77], [2.497, 2.333, 18.599], [5.353, 7.063, 16.526], [9.057, 1.005, 17.911], [3.637, 9.172, 21.99], [4.754, 7.424, 22.279], [6.12, 0.421, 23.751], [7.192, 6.498, 15.75], [3.636, 5.678, 21.99], [4.752, 0.423, 22.276], [9.369, 9.293, 17.93], [4.854, 5.948, 14.823], [7.418, 9.166, 23.379], [3.637, 2.175, 21.988], [3.325, 6.898, 16.87], [8.888, 5.67, 21.991], [6.164, 2.167, 21.792], [8.562, 0.417, 23.801], [5.082, 0.77, 14.365], [7.7, 4.582, 17.203], [2.169, 9.171, 23.383], [10.013, 5.651, 19.412], [3.313, 3.925, 23.803], [5.822, 5.283, 17.663], [5.227, 3.841, 20.095], [8.562, 3.915, 23.8], [4.752, 3.926, 22.276], [8.567, 7.419, 23.807], [7.414, 2.166, 23.377], [6.147, 2.056, 19.456], [0.608, 0.532, 17.925], [2.913, 2.812, 12.852], [2.167, 2.173, 23.378], [2.584, 8.835, 16.457], [0.871, 3.923, 23.752], [8.889, 9.166, 21.99], [0.522, 9.412, 19.455], [7.923, 5.294, 19.354], [10.006, 7.418, 22.282], [10.002, 3.918, 22.277], [0.918, 9.162, 21.799], [7.417, 5.668, 23.379], [0.742, 7.746, 16.343], [6.129, 9.14, 19.469], [3.318, 7.425, 23.809], [0.813, 2.121, 19.689], [2.996, 0.416, 16.659], [10.33, 2.764, 17.854], [2.376, 3.876, 16.096], [6.165, 9.165, 21.795], [6.125, 7.419, 23.753], [3.353, 0.387, 18.769], [9.278, 5.96, 17.359], [6.121, 3.922, 23.751], [2.166, 5.674, 23.382], [10.235, 3.834, 20.235], [0.914, 2.167, 21.795], [7.275, 0.282, 18.884], [8.68, 7.853, 16.714], [6.165, 5.668, 21.794], [7.626, 2.776, 18.223], [0.915, 5.667, 21.797], [2.214, 9.091, 14.462], [9.362, 2.23, 13.309], [3.313, 0.424, 23.801], [8.886, 2.166, 21.987], [4.952, 0.372, 20.167], [0.875, 7.418, 23.758], [0.871, 0.423, 23.752], [10.168, 7.543, 20.076], [6.036, 5.61, 19.686], [2.209, 9.017, 18.479], [10.003, 0.417, 22.277], [0.658, 7.725, 13.879], [4.774, 9.402, 18.064], [5.276, 3.834, 13.345], [1.582, 2.11, 16.774], [1.593, 5.813, 16.644], [4.644, 8.764, 15.58], [4.962, 1.975, 12.839], [3.571, 0.607, 12.04], [4.098, 9.352, 13.463], [5.0, 1.662, 17.948], [1.22, 5.45, 18.485], [6.609, 5.199, 14.13], [1.51, 5.867, 14.642], [9.866, 0.613, 20.066], [1.094, 6.726, 12.045], [5.198, 7.396, 20.105], [5.607, 0.218, 16.361], [0.732, 1.662, 15.058], [9.012, 7.89, 14.508], [7.499, 3.924, 15.344], [7.438, 9.432, 15.647], [3.179, 4.586, 14.147]]}, "structure_after_r2SCAN": {"cell_angstrom": [10.5, 10.5, 29.0], "elements": "Si O O Si O O Si O O O O O O O O O O O Si Si O Si O O O O Si Si O O Si O O Si Si O Si O Si Si O O O O Si Si O O O O O O O Si Si O O O Si Si Si O O Si O O O Si O O O Si O Hf Hf O Hf O O O Hf O O Hf O O O O O O Hf Hf Hf O O O O Hf O Hf Hf O O Hf Hf O O Hf O Hf Hf O Hf O Hf O Hf O O O O O Hf O O Hf O O O Hf O O O O O O O O O O O Hf O Hf Dy O O Sn Sn O Sn O Dy O O Sn O O O O Dy O O O O Dy", "tags": "1101100101110010011011110110010001000101000001111001001000110110100010101112221221122122211212112222111212211222211211112211221211212112212211121111111111111111111111", "positions_angstrom": [[9.188, 1.68, 14.457], [3.349, 6.889, 9.587], [6.627, 9.704, 5.334], [9.523, 1.816, 11.739], [9.339, 5.874, 11.493], [6.718, 4.893, 7.528], [4.509, 2.993, 8.241], [5.881, 2.929, 9.084], [7.6, 8.615, 7.626], [5.862, 1.236, 11.494], [6.884, 6.16, 12.283], [6.81, 9.716, 10.005], [5.556, 5.339, 5.191], [1.045, 4.351, 5.852], [8.165, 1.642, 15.721], [8.348, 3.036, 8.191], [1.243, 9.675, 5.465], [7.483, 4.638, 10.142], [0.368, 5.98, 10.921], [0.204, 8.68, 6.241], [4.001, 9.571, 9.69], [6.995, 10.615, 11.343], [6.462, 8.179, 17.677], [0.18, 6.862, 9.572], [4.457, 6.346, 7.31], [0.458, 1.143, 12.194], [3.136, 8.332, 10.338], [7.862, 9.688, 6.411], [9.864, 2.401, 6.154], [1.082, 4.632, 10.394], [4.021, 10.445, 8.351], [7.293, 3.114, 5.743], [2.915, 6.08, 5.218], [0.801, 3.172, 9.79], [3.371, 5.82, 8.373], [4.822, 3.277, 6.662], [7.117, 3.914, 8.772], [9.881, 2.758, 10.474], [1.555, 5.878, 6.107], [7.798, 5.989, 10.972], [3.652, 4.265, 8.79], [3.831, 10.454, 5.23], [1.917, 5.953, 7.688], [3.85, 1.557, 8.44], [6.113, 4.17, 6.189], [1.948, 1.686, 11.894], [7.51, 7.181, 9.908], [1.479, 0.796, 19.903], [9.109, 10.633, 13.893], [1.891, 1.73, 6.083], [5.171, 9.845, 7.369], [1.934, 2.167, 10.351], [8.015, 0.734, 6.899], [0.844, 2.901, 6.588], [7.931, 9.531, 14.022], [9.223, 9.119, 5.733], [2.683, 10.059, 7.515], [0.941, 3.118, 8.201], [0.25, 8.456, 9.369], [7.797, 8.642, 9.278], [2.395, 0.167, 6.028], [3.628, 8.127, 11.827], [6.957, 9.623, 12.699], [8.362, 2.306, 6.72], [1.566, 8.895, 10.211], [4.749, 7.971, 5.311], [0.517, 7.113, 5.85], [4.431, 6.442, 5.696], [9.3, 9.043, 9.819], [0.293, 8.938, 7.848], [8.464, 0.744, 11.215], [5.069, 9.499, 5.77], [2.028, 2.742, 18.311], [5.034, 7.238, 16.238], [8.61, 1.346, 17.665], [3.149, 9.549, 21.688], [4.266, 7.801, 21.977], [5.631, 0.798, 23.449], [6.864, 6.725, 15.452], [3.148, 6.054, 21.689], [4.264, 0.8, 21.974], [8.993, 9.612, 17.655], [4.465, 6.202, 14.49], [6.93, 9.543, 23.078], [3.149, 2.552, 21.687], [3.058, 7.135, 16.708], [8.399, 6.047, 21.689], [5.676, 2.544, 21.491], [8.074, 0.794, 23.5], [4.915, 1.009, 14.235], [7.439, 4.816, 16.995], [1.681, 9.548, 23.082], [9.652, 6.027, 19.17], [2.825, 4.302, 23.501], [5.529, 5.511, 17.382], [4.787, 4.217, 19.787], [8.074, 4.292, 23.499], [4.264, 4.303, 21.975], [8.079, 7.796, 23.506], [6.926, 2.543, 23.075], [5.666, 2.433, 19.189], [0.157, 0.952, 17.666], [2.54, 2.942, 12.787], [1.678, 2.55, 23.077], [2.348, 9.134, 16.27], [0.382, 4.3, 23.451], [8.401, 9.543, 21.688], [0.09, 9.787, 19.191], [7.54, 5.649, 19.1], [9.518, 7.795, 21.98], [9.514, 4.295, 21.976], [0.43, 9.539, 21.498], [6.929, 6.044, 23.078], [0.585, 8.03, 16.091], [5.611, 9.484, 19.201], [2.83, 7.802, 23.508], [0.343, 2.516, 19.388], [2.509, 0.76, 16.38], [9.817, 3.177, 17.512], [2.091, 4.161, 15.778], [5.677, 9.542, 21.494], [5.637, 7.796, 23.451], [2.884, 0.799, 18.479], [8.935, 6.296, 17.14], [5.632, 4.298, 23.449], [1.678, 6.051, 23.081], [9.762, 4.191, 19.943], [0.426, 2.544, 21.493], [6.751, 0.555, 18.421], [8.259, 8.151, 16.512], [5.677, 6.046, 21.493], [7.231, 3.067, 18.065], [0.427, 6.044, 21.495], [2.066, 9.237, 14.236], [8.877, 2.533, 13.067], [2.825, 0.802, 23.499], [8.398, 2.543, 21.685], [4.498, 0.748, 19.883], [0.387, 7.795, 23.456], [0.383, 0.8, 23.45], [9.718, 7.93, 19.799], [5.646, 5.967, 19.384], [1.767, 9.403, 18.235], [9.515, 0.794, 21.976], [0.436, 7.926, 13.772], [4.258, 9.786, 17.819], [4.914, 4.058, 13.016], [1.172, 2.477, 16.464], [1.363, 6.04, 16.471], [4.419, 9.036, 15.468], [4.606, 2.157, 12.719], [3.194, 0.679, 12.105], [4.013, 9.505, 13.349], [4.549, 2.042, 17.673], [0.882, 5.778, 18.301], [6.224, 5.35, 13.932], [1.0, 6.03, 14.539], [9.374, 0.993, 19.765], [1.279, 6.523, 12.121], [4.74, 7.732, 19.799], [5.411, 0.515, 16.243], [0.187, 2.072, 14.834], [8.79, 8.184, 14.334], [7.116, 4.121, 15.166], [7.097, 9.636, 15.406], [2.67, 5.021, 13.607]]}, "notes_on_the_results": {"known_limit": "Where our DFT code holds a lanthanide's 4f shell in the core, it uses pslibrary's PAW files with an added f projector. That projector was set by agreement with VASP, so a repeat in VASP isn't wholly independent. "}, "run_times": ["melt and quench of 2 cells with the learned potential PET-MAD, 64 runs (166 atoms): 2,540 to 7,335 s each on 4 vCPUs (AMD EPYC, Intel Xeon).", "r²SCAN relaxation in our DFT code, 127 runs (166 atoms): 110 to 2,167 s each on 16 vCPUs (AMD EPYC, Intel Xeon).", "HSE06 single point in our DFT code, 3 runs (166 atoms): 571 to 743 s each on 16 vCPUs (AMD EPYC)."]}